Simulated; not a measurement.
{"material": "amorphous Al₆₂Ta₂₃Mg₁₅ oxide", "family": "amorphous high-κ oxides", "design": {"base": "Al", "second": "Mg", "second_percent": 15, "third": "Ta", "third_percent": 23, "fourth": null, "fourth_percent": 0, "nitrogen": 0}, "nominal_atomic_percent": {"Al": 23.35, "Mg": 5.65, "O": 62.34, "Ta": 8.66}, "method": "The learned potential PET-MAD-S 1.6 cooled 6 melts of about 100 atoms (starting temperature 4100 to 4400 K) at 89 to 98 K/ps, with its pressure corrected to DFT's, to 45% of their starting temperature, and then to 300 K in a few ps. r²SCAN+rVV10 then relaxed each glass's atoms and volume at 0 K. Springs kept the hot anions from pairing. So fast a quench leaves more disorder than a real glass has, and the composition may really crystallise or unmix. VASP then calculated the cells in r²SCAN+rVV10 at one k-point, without spin. A cell counts as relaxed if no force is over 0.15 eV/Å. A learned potential proposes how the ions follow a strain or a field, and directions in which it slides are pinned. That can leave one cell's modulus a fifth too high. The moduli are Voigt's averages, an upper bound. Neighbours are counted within 1.32 times the cation's usual distance to its three nearest anions, and their means are over the cations. The mean bond length averages each kind of bond's median. The formation energy is from the elements' crystals and molecules, whose runs had their own cutoff and k-meshes, with no correction. The electrons' responses are plain r²SCAN's. The spectrum is of independent electrons on a finer mesh, with the empty bands raised by HSE06's shift. Tauc's line is fitted where α is 30,000 to 200,000 per cm, and no gap is given where it ends well below the cells' lowest transitions. The index is at 633 nm, from ε∞ in a finite field, with that spectrum's dispersion.", "check_against_measurements": {"summary": "Against measurements on dense films and bulk glasses of oxides and oxynitrides, this method's mean error, and its root-mean-square error in a change, were: density 1% low and 5% (45 cases); Young's modulus 18% low and 21% (29 cases); index 1% high and 3% (34 cases); dielectric constant κ 3% low and 37% (76 cases); Tauc gap 13% low and 23% (31 cases, and 1 with no value). Over amorphous materials of all sorts, they were 1% high and 2% for 50 bond lengths, and 1% high and 13% for 53 coordination numbers. No formation energy or thermal conductivity was compared.", "properties": {"density": {"bar": "met", "least_change_taken_as_resolved": "12%"}, "Young's modulus": {"bar": "missed, with an error in a change of 21% (23% among films), against a bar of 11% and 64% for predicting no change", "least_change_taken_as_resolved": "26%"}, "refractive index": {"bar": "missed, with an error in a change of 4.1% among films, against a bar of 3.5% and 19% for predicting no change", "least_change_taken_as_resolved": "7%"}, "dielectric constant κ": {"bar": "missed, with an error in a change of 37% (45% among films), against a bar of 15% and 90% for predicting no change", "least_change_taken_as_resolved": "57%"}, "Tauc gap": {"bar": "missed, with an error in a change of 23%, against a bar of 9% and 39% for predicting no change", "least_change_taken_as_resolved": "26%"}, "mean bond length": {"bar": "missed, with an error in a change of 2.7% among films, against a bar of 2% and 22% for predicting no change", "least_change_taken_as_resolved": "4%"}, "mean coordination number": {"bar": "missed, with an error in a change of 13% (15% among films), against a bar of 10% and 69% for predicting no change", "least_change_taken_as_resolved": "17%"}}}, "density_g_per_cm3": {"mean": 4.774, "standard_error": 0.089, "cells": 6}, "youngs_modulus_gpa": {"mean": 132.461, "standard_error": 4.897, "cells": 6}, "refractive_index": {"mean": 1.817, "standard_error": 0.017, "cells": 4}, "static_dielectric_constant": {"mean": 11.413, "standard_error": 0.666, "cells": 4}, "tauc_gap_ev": {"mean": 5.177, "standard_error": 0.107, "cells": 4}, "mean_coordination": {"mean": 4.907, "standard_error": 0.087, "cells": 6}, "mean_bond_length_angstrom": {"mean": 1.892, "standard_error": 0.008, "cells": 6}, "formation_energy_ev_per_atom": {"mean": -3.136, "standard_error": 0.006, "cells": 6}, "reuss_lower_bound_on_youngs_modulus_gpa": 121.665, "neighbours": {"Al": {"O": {"number": 4.507, "median_distance_angstrom": 1.803}}, "Mg": {"O": {"number": 5.294, "median_distance_angstrom": 2.064}}, "O": {"Al": {"number": 1.687, "median_distance_angstrom": 1.803}, "Mg": {"number": 0.481, "median_distance_angstrom": 2.064}, "Ta": {"number": 0.797, "median_distance_angstrom": 1.976}}, "Ta": {"O": {"number": 5.731, "median_distance_angstrom": 1.976}}}, "spectrum": {"note": "Near and below the gap it includes the defect states that so fast a quench leaves.", "photon_energy_ev": [4.2, 4.7, 5.2, 5.7, 6.2, 6.7, 7.2, 7.7, 8.2], "epsilon_2": [0.0, 0.005, 0.066, 0.276, 0.957, 1.844, 2.503, 2.623, 2.756]}, "notes_on_the_results": {"remarks": ["HSE06's highest filled and lowest empty levels at Γ, which may be a defect's, lie 4.80, 4.67, 5.18, 5.07 eV apart in the cells. It puts the six levels on each side of the gap 1.15 eV further apart, on average, than r²SCAN does.", "Tauc's line is fitted to the cells' mean r²SCAN spectrum of independent electrons, raised by that much, where α is 30,000 to 200,000 cm⁻¹. α first reaches 10,000 cm⁻¹ at 5.25 eV and 100,000 cm⁻¹ at 6.05 eV.", "The cells' own indices are 1.867, 1.789, 1.802, 1.811, and those cells' mean density is 4.850 g/cm³."]}, "run_times": ["melt and quench on the learned potential PET-MAD-S 1.6 (with VASP's single points, to correct its pressure), 6 runs (99 to 101 atoms): 6,150 to 7,235 s each on 4 vCPUs (AMD EPYC).", "r²SCAN+rVV10 relaxation in VASP, 6 runs (99 to 101 atoms): 207 to 767 s each on 16 vCPUs (AMD EPYC).", "r²SCAN response to a field in VASP, 4 runs (99 to 101 atoms): 663 to 1,522 s each on 16 vCPUs (AMD EPYC, Intel Xeon).", "r²SCAN+rVV10 force constants in VASP, 4 runs (99 to 101 atoms): 544 to 740 s each on 16 vCPUs (AMD EPYC).", "r²SCAN+rVV10 elastic constants in VASP, 6 runs (99 to 101 atoms): 588 to 975 s each on 16 vCPUs (AMD EPYC, Intel Xeon).", "HSE06 levels in VASP, 4 runs (99 to 101 atoms): 98 to 183 s each on 16 vCPUs (AMD EPYC).", "r²SCAN optical spectrum in VASP, 4 runs (99 to 101 atoms): 431 to 811 s each on 16 vCPUs (AMD EPYC, Intel Xeon)."]}